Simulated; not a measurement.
{"material": "amorphous Si₆₂B₃₁La₇ oxynitride with 38% N", "family": "silicate glasses and oxynitrides", "design": {"base": "Si", "second": "La", "second_percent": 7, "third": "B", "third_percent": 31, "fourth": null, "fourth_percent": 0, "nitrogen": 38}, "nominal_atomic_percent": {"B": 12.3, "La": 2.78, "N": 22.93, "O": 37.41, "Si": 24.59}, "method": "One cell of this glass, which learned potentials quenched from the melt and DFT then relaxed. One cell's values scatter about the glass's. Springs kept the hot anions from pairing. So fast a quench leaves more disorder than a real glass has, and the composition may really crystallise or unmix. VASP then calculated the cells in r²SCAN+rVV10 at one k-point, without spin. A cell counts as relaxed if no force is over 0.15 eV/Å. A learned potential proposes how the ions follow a strain or a field, and directions in which it slides are pinned. That can leave one cell's modulus a fifth too high. The moduli are Voigt's averages, an upper bound. Neighbours are counted within 1.32 times the cation's usual distance to its three nearest anions, and their means are over the cations. The mean bond length averages each kind of bond's median. The formation energy is from the elements' crystals and molecules, whose runs had their own cutoff and k-meshes, with no correction. The electrons' responses are plain r²SCAN's. The spectrum is of independent electrons on a finer mesh, with the empty bands raised by HSE06's shift. Tauc's line is fitted where α is 30,000 to 200,000 per cm, and no gap is given where it ends well below the cells' lowest transitions. The index is at 633 nm, from ε∞ in a finite field, with that spectrum's dispersion.", "check_against_measurements": {"summary": "Against measurements on dense films and bulk glasses of oxides and oxynitrides, this method's mean error, and its root-mean-square error in a change, were: density 1% low and 5% (45 cases); Young's modulus 18% low and 21% (29 cases); index 1% high and 3% (34 cases); dielectric constant κ 3% low and 37% (76 cases); Tauc gap 13% low and 23% (31 cases, and 1 with no value). Over amorphous materials of all sorts, they were 1% high and 2% for 50 bond lengths, and 1% high and 13% for 53 coordination numbers. No formation energy or thermal conductivity was compared.", "properties": {"density": {"bar": "met", "least_change_taken_as_resolved": "12%"}, "Young's modulus": {"bar": "missed, with an error in a change of 21% (23% among films), against a bar of 11% and 64% for predicting no change", "least_change_taken_as_resolved": "26%"}, "refractive index": {"bar": "missed, with an error in a change of 4.1% among films, against a bar of 3.5% and 19% for predicting no change", "least_change_taken_as_resolved": "7%"}, "dielectric constant κ": {"bar": "missed, with an error in a change of 37% (45% among films), against a bar of 15% and 90% for predicting no change", "least_change_taken_as_resolved": "45%"}, "Tauc gap": {"bar": "missed, with an error in a change of 23%, against a bar of 9% and 39% for predicting no change", "least_change_taken_as_resolved": "26%"}, "mean bond length": {"bar": "missed, with an error in a change of 2.7% among films, against a bar of 2% and 22% for predicting no change", "least_change_taken_as_resolved": "4%"}, "mean coordination number": {"bar": "missed, with an error in a change of 13% (15% among films), against a bar of 10% and 69% for predicting no change", "least_change_taken_as_resolved": "17%"}}}, "caution": "Some of these results are doubtful; see the notes after them.", "atoms_in_the_cell": {"B": 12, "La": 3, "N": 23, "O": 38, "Si": 25}, "density_g_per_cm3": 2.907, "youngs_modulus_gpa": 105.553, "mean_coordination": 3.825, "mean_bond_length_angstrom": 1.719, "formation_energy_ev_per_atom": -2.128, "bulk_modulus_gpa": 83.042, "shear_modulus_gpa": 40.971, "failures": [], "structure_from_the_learned_potential": {"cubic_cell_side_angstrom": 10.746, "positions_angstrom": {"B": [[9.313, 3.484, 4.929], [2.74, 8.35, 8.788], [3.989, 7.444, 6.814], [5.212, 8.966, 8.066], [1.096, 0.797, 1.621], [7.16, 1.603, 2.137], [7.042, 9.573, 8.284], [1.937, 5.987, 9.746], [6.334, 1.436, 9.865], [5.741, 0.482, 6.605], [2.798, 8.067, 4.781], [10.222, 3.998, 10.602]], "La": [[5.157, 2.831, 5.16], [8.808, 6.066, 8.336], [1.0, 0.153, 4.511]], "N": [[9.898, 2.609, 10.205], [6.321, 8.389, 8.872], [9.984, 10.126, 6.275], [8.52, 2.108, 1.857], [5.958, 10.036, 7.448], [2.087, 9.518, 9.344], [5.248, 2.029, 9.348], [1.869, 4.529, 3.094], [6.894, 0.238, 2.559], [3.905, 8.357, 7.963], [5.344, 4.6, 10.433], [3.644, 2.114, 3.512], [7.17, 4.019, 8.222], [2.843, 5.071, 9.105], [2.149, 4.59, 6.125], [0.156, 0.528, 8.681], [4.37, 3.553, 7.673], [0.517, 10.441, 2.293], [2.135, 5.717, 0.486], [1.736, 7.228, 9.06], [10.447, 4.255, 1.282], [7.453, 1.122, 10.344], [7.695, 9.082, 4.631]], "O": [[5.343, 9.258, 3.238], [0.247, 6.618, 2.456], [6.136, 6.729, 4.629], [4.133, 5.12, 4.349], [3.417, 2.963, 1.223], [4.431, 7.015, 10.491], [0.685, 3.114, 7.884], [8.278, 10.045, 8.39], [8.208, 3.353, 5.73], [10.322, 8.389, 4.377], [4.34, 0.99, 6.837], [5.535, 5.811, 2.101], [4.446, 0.399, 1.379], [2.346, 9.254, 4.409], [10.269, 8.613, 8.558], [10.273, 5.01, 9.704], [6.438, 4.194, 3.979], [1.519, 0.85, 0.313], [6.626, 1.658, 6.901], [9.055, 1.993, 7.696], [0.208, 8.479, 0.345], [5.868, 9.042, 0.651], [7.8, 4.599, 1.354], [1.212, 1.944, 2.435], [2.157, 6.875, 4.464], [2.669, 1.446, 8.814], [6.036, 2.416, 1.959], [10.601, 3.157, 5.378], [7.021, 6.665, 0.056], [5.878, 0.349, 5.144], [9.202, 3.962, 3.674], [8.535, 6.646, 3.617], [10.25, 5.277, 6.857], [9.515, 10.67, 0.348], [4.194, 6.111, 6.972], [8.526, 7.459, 6.137], [3.916, 8.0, 5.592], [9.206, 8.598, 2.067]], "Si": [[5.602, 5.491, 3.701], [0.749, 8.463, 9.614], [2.468, 2.986, 2.614], [7.583, 7.367, 4.73], [4.043, 1.896, 8.156], [8.914, 1.433, 0.315], [0.992, 5.329, 1.77], [5.669, 3.715, 8.951], [5.881, 7.781, 10.399], [3.801, 5.452, 10.521], [5.59, 10.073, 1.832], [2.513, 5.304, 4.515], [3.28, 4.858, 7.472], [1.669, 0.391, 9.507], [9.001, 3.748, 2.096], [10.228, 9.59, 1.299], [6.472, 5.314, 0.839], [9.853, 10.11, 7.941], [6.528, 10.122, 4.023], [9.207, 8.924, 5.475], [9.82, 7.5, 3.082], [10.351, 2.146, 8.623], [7.754, 2.779, 7.209], [4.465, 1.924, 1.987], [0.525, 4.086, 6.579]]}}, "structure_relaxed_by_dft": {"cubic_cell_side_angstrom": 10.756, "positions_angstrom": {"B": [[9.321, 3.506, 4.946], [2.748, 8.347, 8.777], [4.007, 7.445, 6.809], [5.223, 8.978, 8.067], [1.115, 0.796, 1.592], [7.167, 1.605, 2.146], [7.051, 9.586, 8.3], [1.937, 5.982, 9.742], [6.322, 1.429, 9.906], [5.754, 0.481, 6.613], [2.814, 8.081, 4.797], [10.215, 4.009, 10.619]], "La": [[5.188, 2.82, 5.155], [8.822, 6.087, 8.325], [0.975, 0.142, 4.492]], "N": [[9.897, 2.615, 10.228], [6.329, 8.386, 8.879], [9.973, 10.159, 6.275], [8.532, 2.112, 1.885], [5.97, 10.052, 7.462], [2.095, 9.522, 9.339], [5.25, 2.028, 9.365], [1.867, 4.538, 3.1], [6.896, 0.236, 2.559], [3.918, 8.355, 7.963], [5.349, 4.604, 10.451], [3.632, 2.119, 3.522], [7.182, 4.025, 8.243], [2.858, 5.079, 9.102], [2.15, 4.581, 6.128], [0.155, 0.533, 8.69], [4.386, 3.552, 7.677], [0.549, 10.439, 2.251], [2.129, 5.694, 0.479], [1.734, 7.227, 9.064], [10.45, 4.268, 1.288], [7.435, 1.122, 10.409], [7.696, 9.091, 4.636]], "O": [[5.349, 9.256, 3.237], [0.249, 6.628, 2.464], [6.147, 6.719, 4.653], [4.138, 5.116, 4.352], [3.42, 2.97, 1.229], [4.44, 7.016, 10.504], [0.68, 3.133, 7.911], [8.29, 10.056, 8.427], [8.216, 3.365, 5.745], [10.326, 8.404, 4.385], [4.353, 0.993, 6.837], [5.541, 5.814, 2.115], [4.448, 0.404, 1.383], [2.351, 9.274, 4.449], [10.289, 8.626, 8.526], [10.236, 5.023, 9.718], [6.454, 4.196, 3.993], [1.548, 0.866, 0.289], [6.64, 1.664, 6.907], [9.064, 2.0, 7.714], [0.18, 8.471, 0.312], [5.857, 9.054, 0.645], [7.803, 4.597, 1.358], [1.21, 1.944, 2.412], [2.168, 6.883, 4.488], [2.673, 1.442, 8.787], [6.032, 2.419, 1.991], [10.608, 3.153, 5.392], [7.029, 6.676, 0.075], [5.899, 0.358, 5.143], [9.214, 3.988, 3.69], [8.536, 6.662, 3.61], [10.261, 5.285, 6.845], [9.524, 10.684, 0.35], [4.205, 6.109, 6.965], [8.525, 7.468, 6.143], [3.95, 8.006, 5.586], [9.222, 8.617, 2.072]], "Si": [[5.607, 5.49, 3.714], [0.751, 8.467, 9.598], [2.46, 2.99, 2.62], [7.584, 7.38, 4.727], [4.06, 1.899, 8.159], [8.917, 1.437, 0.335], [0.992, 5.337, 1.772], [5.682, 3.717, 8.968], [5.89, 7.787, 10.408], [3.806, 5.453, 10.524], [5.591, 10.081, 1.832], [2.514, 5.306, 4.523], [3.295, 4.855, 7.468], [1.679, 0.385, 9.499], [9.009, 3.759, 2.113], [10.247, 9.591, 1.281], [6.477, 5.318, 0.848], [9.854, 10.136, 7.945], [6.532, 10.131, 4.022], [9.208, 8.942, 5.485], [9.831, 7.511, 3.086], [10.359, 2.153, 8.648], [7.762, 2.786, 7.224], [4.461, 1.926, 2.005], [0.529, 4.087, 6.588]]}}, "notes_on_the_results": {"known_limit": "Over the 6 cells of amorphous Si₆₂B₃₁La₇ oxynitride with 38% N, 6 of the 75 B atoms have only two neighbours. The learned potential's fast quench often leaves such atoms, so boron's coordination here, and the properties that depend on it, needn't be a real glass's."}, "run_times": ["melt and quench on the learned potential PET-MAD-S 1.6 (with VASP's single points, to correct its pressure), 6 runs (101 to 103 atoms): 3,533 to 4,102 s each on 4 vCPUs (Intel Xeon).", "r²SCAN+rVV10 relaxation in VASP, 6 runs (101 to 103 atoms): 421 to 599 s each on 16 vCPUs (AMD EPYC).", "r²SCAN response to a field in VASP, 4 runs (101 to 103 atoms): 1,643 to 2,647 s each on 16 vCPUs (AMD EPYC).", "r²SCAN+rVV10 force constants in VASP, 4 runs (101 to 103 atoms): 556 to 1,044 s each on 16 vCPUs (Intel Xeon).", "r²SCAN+rVV10 elastic constants in VASP, 6 runs (101 to 103 atoms): 749 to 1,213 s each on 16 vCPUs (AMD EPYC).", "HSE06 levels in VASP, 4 runs (101 to 103 atoms): 201 to 252 s each on 16 vCPUs (AMD EPYC).", "r²SCAN optical spectrum in VASP, 4 runs (101 to 103 atoms): 476 to 790 s each on 16 vCPUs (AMD EPYC)."]}